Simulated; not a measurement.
{"formula": "Cs6AuH2Br3", "space_group": "C2/m", "property": "electric field gradients and quadrupole couplings", "method": {"name": "r²SCAN+rVV10", "program": "dft", "known_error": "These runs use's own PAW data, which differ from the ground state's."}, "notes": ["The gradients are for atoms at rest. Vzz is the tensor's principal value of largest size. A coupling is the size of eQVzz/h, for the isotope's tabulated quadrupole moment Q (Stone, IAEA, INDC(NDS)-0833, 2021). A site's number counts its element's sites in the structure's order.", "Spin–orbit coupling is left out, which can move the gradients at and beside Au. In our tests it moved some heavy elements' by next to nothing, and Bi's in Bi₂Se₃ by over half.", "Our tests had no ²H.", "The remaining notes are on the crystal's structure and ground state.", "In our tests on compounds of Rh, Ir, Pd, Pt or Au with oxygen or a halogen, the gap in r²SCAN+rVV10 was typically 30 to 50% narrower than HSE06's, which may itself be too wide."], "values": {"sites": {"Cs1": {"Vzz_1e21_V_per_m2": 1.02, "asymmetry": 0.41, "isotope": "133Cs", "quadrupole_coupling_size_MHz": 0.085, "highest_NQR_line_MHz": 0.018}, "Cs2": {"Vzz_1e21_V_per_m2": -1.4, "asymmetry": 0.7, "isotope": "133Cs", "quadrupole_coupling_size_MHz": 0.116, "highest_NQR_line_MHz": 0.024}, "Cs3": {"Vzz_1e21_V_per_m2": 0.51, "asymmetry": 0.64, "isotope": "133Cs", "quadrupole_coupling_size_MHz": 0.042, "highest_NQR_line_MHz": 0.009}, "Au": {"Vzz_1e21_V_per_m2": 2.12, "asymmetry": 0.8, "Vzz_axis": "at 58° to its shortest bond (to Cs)", "isotope": "197Au", "quadrupole_coupling_size_MHz": 28.1, "highest_NQR_line_MHz": 15.5}, "H": {"Vzz_1e21_V_per_m2": -0.013, "asymmetry": 0.79, "isotope": "2H", "quadrupole_coupling_size_MHz": 0.0009, "highest_NQR_line_MHz": 0.0008}, "Br1": {"Vzz_1e21_V_per_m2": 1.73, "asymmetry": 0.24, "isotope": "79Br", "quadrupole_coupling_size_MHz": 12.9, "highest_NQR_line_MHz": 6.51}, "Br2": {"Vzz_1e21_V_per_m2": 1.13, "asymmetry": 0.06, "isotope": "79Br", "quadrupole_coupling_size_MHz": 8.47, "highest_NQR_line_MHz": 4.24}}}, "structure": {"cell": {"a": 21.368, "b": 4.906, "c": 9.865, "beta": 103.54}, "sites": [["Cs", "4i", 0.1689, 0, 0.1076], ["Cs", "4i", 0.1736, 0, 0.569], ["Cs", "4i", 0.4874, 0, 0.7444], ["Au", "2a", 0, 0, 0], ["H", "4i", 0.3286, 0, 0.6589], ["Br", "2c", 0, 0, 0.5], ["Br", "4i", 0.3388, 0, 0.167]], "relaxed_in": "r²SCAN+rVV10", "starting_structure": "a calculated one from the Alexandria database"}, "ground_state": {"method": "r²SCAN+rVV10", "program": "dft", "energy_above_hull_meV_per_atom": 62, "magnetic_order": "none"}, "notes_on_the_results": {"notes": ["By Löwdin's projections in the DFT code, Au's d orbitals hold 9.81 electrons, and dxy + dx²−y² − (dxz + dyz)/2 − dz² is +0.01, with z along the axis of Vzz. These counts move charge from anions to cations, so they compare only between sites with like neighbours, and to about 0.03 electron. A positive imbalance makes Vzz more positive, but uneven p orbitals, which aren't counted, often outweigh it.", "The gradient at Au is less sure than the known error says. Those of linear gold(I) were 11 to 38% too small, and those of square-planar gold(III) up to 1.9 mm/s off, most of all where the measured one is near zero."]}, "run_times": {"this_property": ["r²SCAN+rVV10 single point with electric field gradients (12 atoms, 96 k-points): 39 s on 4 vCPUs (Intel Xeon).", "r²SCAN+rVV10 single point (12 atoms, 96 k-points): 10 s on 16 vCPUs (AMD EPYC).", "Together these used 5.3 vCPU-minutes."]}}